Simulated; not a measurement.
{"formula": "CsTlCuCl4", "space_group": "P2_1/m", "property": "band gap", "method": {"name": "HSE06, without phonons or spin–orbit coupling, but for the values that name the coupling", "program": "dft", "known_error": "In our tests on 44 magnetic insulators of 3d metals, HSE06 missed the measured gap, mostly an edge of absorption, by 0.7 eV on average, and was usually too wide."}, "notes": ["Whether the gap is direct is judged in the zone of the magnetic cell, which is twice as large as the crystal's primitive cell and folds its bands.", "That is with the moments along c, and is only an estimate, since a magnet's band edges may be other states in the two methods.", "The remaining notes are on the crystal's structure and ground state.", "r²SCAN binds monovalent Cu in halides too weakly against divalent Cu and the metal, by 0.3 to 0.5 eV for each Cu atom in our tests against measurement. So it makes the real CuCl, CuBr and CuI unstable, and halides with less Cu too stable.", "r²SCAN+rVV10 can choose the wrong magnetic order, or give one to a crystal that really has none."], "structure": {"cell": {"a": 6.077, "b": 7.276, "c": 9.339, "beta": 100.31}, "sites": [["Cs", "2e", 0.2497, 0.25, 0.4111], ["Tl", "2e", 0.6737, 0.25, 0.9651], ["Cu", "2e", 0.1131, 0.25, 0.7952], ["Cl", "2e", 0.2014, 0.25, 0.0397], ["Cl", "2e", 0.808, 0.25, 0.6239], ["Cl", "4f", 0.2657, 0.5189, 0.7483]], "relaxed_in": "r²SCAN+rVV10", "starting_structure": "a calculated one from the Alexandria database"}, "values": {"band_gap_eV": 2.0, "gap_type": "indirect, but nearly direct", "least_direct_gap_eV": 2.03, "band_gap_with_spin_orbit_eV": 1.99, "sizes_of_the_largest_moments_within_atomic_spheres_μB": {"Cu": 0.67}}, "ground_state": {"method": "r²SCAN+rVV10", "program": "dft", "energy_above_hull_meV_per_atom": 35, "band_gap_eV": 0.75, "band_gap_with_spin_orbit_eV": 0.74, "magnetic_order": "antiferromagnetic"}, "notes_on_the_results": {"notes": ["The gap with spin–orbit coupling is HSE06's, less the 0.01 eV that the coupling takes from the gap in r²SCAN+rVV10 on this structure."]}, "run_times": {"this_property": ["HSE06 single point with band energies (28 atoms, 8 k-points, bands at 8 k-points, spin-polarised): 2.0 min on 32 vCPUs (AMD EPYC)."]}}